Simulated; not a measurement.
{"series": "Zn(iPr-amd)(C2H5)* (iPr-amd is N,N'-diisopropylacetamidinate, C8H17N2), on the clean faces of conductors", "what_changes": "the face", "about": "These values are gathered from the members' own records, and the series may have further members that aren't given here. A pair of members is compared in the methods that have both. The methods disagree on it if two put it in opposite orders, each by more than any stated margin, and it's otherwise too close to tell if one is within that margin. Signs are counted likewise. A percentage is null where the mean size is within the margin. Agreement between methods doesn't show that they're right.", "quantities": [{"quantity": "the energy of Zn(iPr-amd)(C2H5)(g) → Zn(iPr-amd)(C2H5)*, in eV", "methods_and_checks": ["Plane-wave PAW DFT. rev-vdW-DF2 made the structures and vibrations, from starts that learned potentials proposed, and r²SCAN+rVV10, optB88-vdW and RPBE are single points on those structures. optB88-vdW is close kin to rev-vdW-DF2, so their agreement shows little, and RPBE has no dispersion, so it binds large fragments too weakly. A star marks what is adsorbed. Each fragment is alone in its cell on a clean face, where a film that grows is crowded and rough. Energies are electronic, with no zero-point energy unless they say so. Against 9 binding energies of H, O and small molecules on Ru, Rh and Ir, derived from measurements, the mean absolute error was 0.33 eV (29% of the mean size) in rev-vdW-DF2, 0.49 (43%) in r²SCAN+rVV10, 0.33 (29%) in optB88-vdW and 0.29 (25%) in RPBE. In rev-vdW-DF2, all of them were too strong. RPBE's error is mostly that of NH₃ and two alkanes, which it binds too weakly or not at all. In rev-vdW-DF2, 7 differences between them of over 0.2 eV (0.61 on average) were 25% off, and 100% had the right sign. So rev-vdW-DF2 missed our pass mark (0.2 eV and 25%, with differences under 50% off and 85% right in sign). Trends between faces are barely tested. No measured case had a halogen, a precursor or a large ligand, or was on Mo or a compound. In all 26 whole reactions that were checked against tabulated enthalpies (of metal halides, carbonyls and RuO₄), all four methods put the way from the gaseous precursor to the film too far uphill, by a mean 1.6 to 1.9 eV a molecule (47% to 57% of the mean size). Their spread doesn't show this error, and how it's shared among the steps is unknown."], "members": [{"member": "Co(0001)", "rev-vdW-DF2": -2.22, "r²SCAN+rVV10": -2.64, "optB88-vdW": -2.38, "RPBE": 0.42}, {"member": "Cu(111)", "note": "In DFT 4 of its 5 starts didn't stay whole, and the lowest of those became Zn(C2H5)* + iPr-amd*, so this minimum may be a high and short-lived one, whose energy is no guide to how strongly the face binds it.", "rev-vdW-DF2": -1.48, "r²SCAN+rVV10": -2.03, "optB88-vdW": -1.68, "RPBE": 0.94}], "agreement": {"margin": 0.05, "all methods but RPBE": {"on_each_member's_sign": {"agree": 2, "disagree": 0}, "on_each_pair's_order": {"agree": 1, "disagree": 0}}, "all methods": {"on_each_member's_sign": {"agree": 0, "disagree": 2}, "on_each_pair's_order": {"agree": 1, "disagree": 0}}, "r²SCAN+rVV10 against rev-vdW-DF2": {"on_each_member's_sign": {"agree": 2, "disagree": 0}, "on_each_pair's_order": {"agree": 1, "disagree": 0}, "mean_difference": -0.485, "mean_absolute_difference_as_percent_of_the_mean_size": 26.2, "mean_absolute_difference_in_changes_between_members_as_percent_of_their_mean_size": 17.6}, "optB88-vdW against rev-vdW-DF2": {"on_each_member's_sign": {"agree": 2, "disagree": 0}, "on_each_pair's_order": {"agree": 1, "disagree": 0}, "mean_difference": -0.18, "mean_absolute_difference_as_percent_of_the_mean_size": 9.7, "mean_absolute_difference_in_changes_between_members_as_percent_of_their_mean_size": 5.4}, "RPBE against rev-vdW-DF2": {"on_each_member's_sign": {"agree": 0, "disagree": 2}, "on_each_pair's_order": {"agree": 1, "disagree": 0}, "mean_difference": 2.53, "mean_absolute_difference_as_percent_of_the_mean_size": 136.8, "mean_absolute_difference_in_changes_between_members_as_percent_of_their_mean_size": 29.7}}}]}